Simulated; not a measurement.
{"formula": "Y3Au3Bi4", "space_group": "I-43d", "property": "point defect", "of": {"defect": "interstitial Y"}, "method": {"name": "r²SCAN+rVV10 supercell at one k-point, searched from several starting structures in PBEsol, corrected for its size, and set against HSE06's band edges", "program": "VASP 6.6.1, with our DFT code for the band edges and the permittivity, and pydefect 0.10.1 for the correction"}, "notes": ["Charges from +3 to −3 were calculated, in a supercell of 60 atoms whose images lie 10.1 Å apart. There, at one mean-value k-point, away from Γ, VASP relaxed 19 defect structures with PBEsol, and then, with r²SCAN+rVV10, the best at each charge that the defect held. A relaxation stops, often at its first step in the second functional, once it is predicted to gain under 4 meV more in the first or 8 meV in the second, and that gain is counted. One that runs out of steps may have up to 50 meV left. The size correction (after Kumagai and Oba) uses a static permittivity of 38.", "The remaining notes are on the crystal's structure and ground state.", "Without spin–orbit coupling, the gap in r²SCAN+rVV10 of a compound of Pb, Bi or Po can be far wider than the real one, as it is in PbTe and Bi₂Te₃.", "With spin–orbit coupling a gap in r²SCAN+rVV10 is usually too narrow, so it needn't be nearer the real one than the gap without."], "caution": "Some of these results are doubtful; see the notes after them.", "structure": {"cell": {"a": 10.061}, "sites": [["Y", "12a", 0.375, 0, 0.25], ["Au", "12b", 0.875, 0, 0.25], ["Bi", "16c", 0.0904, 0.0904, 0.0904]], "relaxed_in": "r²SCAN+rVV10", "starting_structure": "a calculated one from the Alexandria database"}, "values": {"host_band_gap_eV": 0.74, "stable_charges": [3, 2, 1], "further_charges_may_be_stable": true, "transition_levels": [{"charges": "+3/+2", "above_valence_band_eV": 0.6, "below_conduction_band_eV": 0.14}, {"charges": "+2/+1", "above_valence_band_eV": null, "below_conduction_band_eV": null}], "formation_energy_with_fermi_level_at_valence_band_top_eV": {"+3": 3.08, "+2": 3.68, "+1": null}, "formation_energy_with_fermi_level_in_mid_gap_eV": 4.2, "growth_for_these_energies": {"favours_the_defect": "most", "chemical_potentials_from_elements_at_0_K_eV": {"Y": -2.24}, "in_equilibrium_with": ["solid YAu₃ from the Materials Project", "solid YBi from the Materials Project"]}, "opposite_growth": {"chemical_potentials_from_elements_at_0_K_eV": {"Y": -2.32}, "in_equilibrium_with": ["elemental Bi", "solid YAu₃ from the Materials Project"], "adds_to_formation_energy_eV": 0.08}, "unpaired_electrons": {"+3": 0, "+2": 1}}, "ground_state": {"method": "r²SCAN+rVV10", "program": "our DFT code", "energy_above_hull_meV_per_atom": 0, "magnetic_order": "none"}, "notes_on_the_results": {"notes": ["Aligned by the mean electrostatic potential, HSE06's valence-band top lies 0.11 eV below r²SCAN+rVV10's, and its conduction-band bottom 0.07 eV above r²SCAN+rVV10's, whose gap is 0.57 eV with the supercell's settings. These values leave out spin–orbit coupling, which narrows the ground state's gap by 0.18 eV. Unless it is said below, a deep level stays put while those edges move, so its depth changes by that edge's shift.", "The level (+2/+1) isn't given: a further electron may well be held like the one before it, but this method can't show how deeply. It isn't known whether the defect can turn negative. At a charge of +2 the electron has a wide orbital made of the band's own states, so that electron's energy is counted from the conduction-band bottom, and moves with it from r²SCAN to HSE06.", "At a charge of +3, it has 5 Bi at 3.02 to 3.52 Å, 6 Au at 3.07 to 3.66 Å and 3 Y at 3.30 to 3.37 Å, and one Bi atom has moved 2.0 Å away from it. At a charge of +2, with one unpaired electron and 52% of the atoms' spin on two Y, it has 5 Bi at 3.04 to 3.55 Å, 6 Au at 3.07 to 3.64 Å and 3 Y at 3.31 Å, and one Bi atom has moved 2.0 Å away from it.", "From its element at 0 K, whatever else that would form, it costs 2.24 eV less.", "At a charge of +1 at least one starting structure didn't settle, or rearranged the whole cell, and is left out. Not every starting structure settled in the search for a distortion that traps an electron at a charge of +3, so a lower state at a charge of +2 may have been missed.", "These further numbers aren't settled. By r²SCAN+rVV10's own states, at +3, +2, +1, 0, −1, −2 and −3, (+2/+1) lies 0.00 eV inside the conduction band, and (+1/0) lies 0.10 eV inside the conduction band. A carrier in a wide orbital is counted from its band edge there, and moves with it from r²SCAN to HSE06. The energy of so spread an electron depends on the cell. At its one k-point, the perfect crystal's lowest empty level lies 0.47 eV above the conduction-band bottom.", "Whether a charge more negative than +1 is stable isn't known, since that turns on an energy that this method can't give.", "These numbers aren't settled, and are only for information. With the Fermi level at the valence-band top, the formation energy came out at 4.42 eV or less at a charge of +1, 5.16 eV or less at 0, 6.89 eV at −1, 8.14 eV at −2 and 9.14 eV at −3. A bound isn't a run's energy, but that of the next charge with a weakly bound carrier added.", "Each charge's spin was chosen at a k-point that splits degenerate levels, and in PBEsol unless another came close there, so a higher one may be the true one. Only its likeliest places were calculated, so a lower one may have been missed. At a charge of +3 and +2 it has pushed one Bi so far that it may have taken that atom's site, and left that atom as the interstitial. The two may then cost less apart. Only the nearest neighbours are listed, so longer bonds may be left out. Where Y has a partly filled d shell, its levels are less sure, since r²SCAN misplaces such a shell.", "The remaining notes are on the crystal's structure and ground state.", "The ground state's band edges weren't searched for again with spin–orbit coupling, so its gap with that may be too wide."], "on_the_method": {"known_error": "This sort of defect wasn't checked systematically, but donors' levels deeper than 0.1 eV were 0.4 eV from measured ones on average, and anion vacancies' 0.6 eV; formation energies were 0.5 eV off for Schottky and Frenkel pairs, nearly all in halides, and a like calculation of neutral oxygen vacancies was 0.8 eV off."}}, "run_times": {"this_property": ["Our DFT code, r²SCAN single point, 2 runs (20 atoms): 17 s (3×3×3 k-mesh) and 31 s (5×5×5 k-mesh) on 4 vCPUs (AMD EPYC).", "Our DFT code, r²SCAN single point with band energies, 3 runs (20 atoms, 4×4×4 k-mesh): from 13 s (bands at 20 k-points) to 18 s (bands at 19 k-points) on 16 vCPUs (AMD EPYC), summing to 47 s.", "Our DFT code, r²SCAN single point with band energies (20 atoms, 32 k-points, bands at 4 k-points): 23 s on 4 vCPUs (AMD EPYC).", "Our DFT code, HSE06 single point with band energies (20 atoms, 3×3×3 k-mesh, bands at 3 k-points): 2.8 min on 16 vCPUs (AMD EPYC).", "Our DFT code, r²SCAN DFPT Γ-point phonons, permittivity and Born charges with their ground state (20 atoms, 5×5×5 k-mesh, further k-points of its own for the field's response): 4.3 min on 16 vCPUs (AMD EPYC).", "pydefect, finite-size charge corrections, 24 runs: 2 to 3 s each on 4 vCPUs, summing to 58 s.", "Its runs, timed or not, include those on the perfect crystal, and any on an element, but not those behind its hull of competing phases."]}}